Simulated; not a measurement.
{"formula": "Sc2CrCo3", "space_group": "P6_3/mmc", "property": "magnetic ground state among collinear orders", "method": {"name": "r²SCAN", "program": "dft", "known_error": "On metals of V to Ni other than oxides and halides in our tests, it told rightly whether a magnet has a net moment or is an antiferromagnet in 82 of 96, made strong magnets' net moments 14% too large on average, and gave moments to 13 of 22 that have no magnetic order. Its competing phases and elements may have used any of our builds. Put on one zero, their energies agreed within 0.13 meV per atom in nine of ten, but about one magnetic run in fifty ended in another state."}, "notes": ["The moments are spins alone, and a site's is that within a sphere whose radius is about 0.4 of its atom's shortest bond.", "The polarisation is averaged over about 0.1 eV.", "Moments that are too large can reverse the polarisation's sign, as they do in iron.", "r²SCAN puts the magnetic metals Cr, Fe and Co too low in energy beside many of their compounds, so one that has been made can seem unstable, most of all where that element is among its competing phases.", "In our tests r²SCAN made most magnetic metals' net moments too large, a few by over half. A weak moment can be several times too large, and even a large one may not be real."], "caution": "Some of these results are doubtful; see the notes after them.", "values": {"magnetic_order": "ferrimagnetic", "kind_of_order_is_decided_in_this_method": true, "net_moment_μB_per_formula_unit": 3.44, "magnetisation_T": 0.46, "site_moments_μB": {"Sc": [-0.19, -0.26], "Cr": [2.81, -2.93], "Co": 1.54}, "spin_polarisation_at_fermi_level_percent": 4, "list_of_orders": [{"order": "the ground state's order (spins opposed in none of the Co–Co pairs at 2.41 Å, half of the Co–Cr pairs at 2.52 Å, all of the Cr–Cr pairs at 4.15 Å and none of the Co–Co pairs at 4.39 Å)", "energy_meV_per_magnetic_atom": -2.4}, {"order": "parallel spins", "energy_meV_per_magnetic_atom": 0}, {"order": "spins opposed in none of the Co–Co pairs at 2.41 Å, half of the Co–Cr pairs at 2.52 Å, all of the Cr–Cr pairs at 4.15 Å and all of the Co–Co pairs at 4.39 Å", "energy_meV_per_magnetic_atom": 3.8}, {"order": "Co opposed to Cr (spins opposed in none of the Co–Co pairs at 2.41 Å, all of the Co–Cr pairs at 2.52 Å, none of the Cr–Cr pairs at 4.15 Å and none of the Co–Co pairs at 4.39 Å)", "energy_meV_per_magnetic_atom": 17.0}]}, "structure": {"cell": {"a": 4.899, "c": 8.361}, "sites": [["Sc", "4f", "1/3", "2/3", 0.0707], ["Cr", "2a", 0, 0, 0], ["Co", "6h", 0.8295, 0.659, 0.25]], "relaxed_in": "r²SCAN", "starting_structure": "a calculated one from the Alexandria database"}, "ground_state": {"method": "r²SCAN", "program": "dft", "energy_above_hull_meV_per_atom": 114}, "notes_on_the_results": {"notes": ["By their coarse meshes of k-points, the list's energies can be several meV off.", "Spins are parallel out to 2.51 Å, and opposed in half of the Co–Cr pairs at 2.54 Å.", "This is the lowest state found from 34 collinear starts. The list's distances and energies, per Cr or Co atom, are from rougher runs with fewer k-points, on the structure relaxed from parallel spins. With the two compared states relaxed and with the full k-points, this state lies 6.8 meV per Cr or Co atom below parallel spins. The list leaves out further states, from +7.9 up.", "By our own fit to the orders' energies, the couplings compete. So a non-collinear order, which this search leaves out, may be lower.", "In its magnetic order, a distortion shifts atoms by up to 0.01 Å, which is averaged out in the structure that is given."]}}